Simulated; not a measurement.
{"formula": "KMnF3", "space_group": "Pm-3m", "property": "surface energy and band edges", "of": {"face": "(1 0 0)", "terminations": ["KF, with MnF2 at 2.10 Å beneath it as cut", "MnF2, with KF at 2.10 Å beneath it as cut"]}, "method": {"name": "r²SCAN+U (U = 1.7 eV on Mn) on a slab, with HSE06 for the band edges that are marked so", "program": "dft", "known_error": "Magnets with a gap are untested, and on ten faces of other crystals ionisation energies were on average 0.8 eV too low in r²SCAN and 0.4 eV off in HSE06, and up to 1.7 and 1.1 too low. No slab in those tests had a U."}, "notes": ["The slab was started in the crystal's magnetic order, and no other was tried at the face.", "The band edges are the crystal's own, and leave out the face's states in the gap, which either side may hold.", "The moments are sizes, for each element's outermost atoms, however deep those lie. Each is within a sphere whose radius is about 0.4 of its atom's shortest bond, so a change in that bond at the face changes the value by that alone.", "The cut breaks 22.7 K–F (2.97 Å) and 5.7 Mn–F (2.10 Å) bonds per nm², for the two new faces together.", "The slab's two sides differ, so its energy and stress are their means, and any pair of numbers is in the order of the terminations.", "With a U, the d or f electrons at a face may have several states, and no other was sought.", "The slab is bare and stoichiometric. A learned potential (PET-OMat) chose its cut and starting positions, from which r²SCAN+U relaxed it, with its middle held. A reconstruction may have been missed.", "The remaining notes are on the crystal's structure and ground state.", "In our tests on five chlorides and bromides, the gap in r²SCAN with a U was up to 1.5 eV too narrow. We have tested no fluoride, whose gap may be several eV too narrow.", "r²SCAN+U can choose the wrong magnetic order, or give one to a crystal that really has none."], "caution": "Some of these results are doubtful; see the notes after them.", "structure": {"cell": {"a": 4.197}, "sites": [["K", "1a", 0, 0, 0], ["Mn", "1b", 0.5, 0.5, 0.5], ["F", "3c", 0, 0.5, 0.5]], "relaxed_in": "r²SCAN+U (U = 1.7 eV on Mn)", "starting_structure": "a measured one from the Crystallography Open Database", "slab": {"atoms": 50, "thickness_A": 21.0, "surface_cell": {"a": 5.93, "b": 5.93, "gamma": 90.0}}}, "values": {"mean_surface_energy_J_per_m2": 0.48, "ionisation_energy_eV": [4.5, 5.06], "electron_affinity_eV": [0.43, 1.0], "ionisation_energy_hse06_eV": [5.27, 5.75], "electron_affinity_hse06_eV": [0.16, 0.65], "filled_surface_states_above_valence_top_eV": 0.27, "empty_surface_states_below_conduction_bottom_eV": 0.44, "mean_tensile_surface_stress_averaged_over_directions_N_per_m": 0.9, "outer_atoms_move_out_from_slab_middle_A": [{"K": -0.26, "F": -0.03}, {"Mn": -0.06, "F": -0.05}], "moment_within_spheres_of_topmost_atoms_μB": [{"Mn": 4.19}, {"Mn": 4.16}], "their_moment_within_spheres_in_the_crystal_μB": [{"Mn": 4.23}, {"Mn": 4.23}]}, "ground_state": {"method": "r²SCAN+U", "program": "dft", "energy_above_hull_meV_per_atom": 0, "magnetic_order": "antiferromagnetic"}, "notes_on_the_results": {"notes": ["The lowest of the face's empty states lies only 0.87 eV under the lower of the two vacuum levels. If it's on that side, it may reach well outside the face.", "The crystal itself has a stress across the face that comes to 0.4 N/m, so the surface stress may be off by about as much."]}, "run_times": {"this_property": ["The learned potential PET-OMat, first guess at the structure, which DFT may not use (10 atoms): 7 s on 4 vCPUs (AMD EPYC).", "The learned potential PET-OMat, screening and relaxations of candidate slabs, 3 runs (at most 96 atoms): from 82 s (1 face) to 2.8 min (7 faces) on 16 vCPUs (AMD EPYC), summing to 5.7 min.", "r²SCAN+U single point, 12 runs (spin-polarised, cell with vacuum): from 18 s (40 atoms, 6 k-points) to 86 s (90 atoms, 9 k-points) on 16 vCPUs (AMD EPYC), summing to 8.5 min.", "r²SCAN+U single point, 6 runs (spin-polarised): from 9 s (10 atoms, 96 k-points) to 48 s (30 atoms, 16 k-points, cell with vacuum) on 4 vCPUs (AMD EPYC), summing to 2.5 min.", "r²SCAN+U relaxation in a fixed cell, 8 runs (spin-polarised, cell with vacuum): from 15 s (30 atoms, 9 k-points, 4 steps) to 1.7 min (90 atoms, 4 k-points, 7 steps) on 16 vCPUs (AMD EPYC), summing to 6.4 min.", "r²SCAN+U single point with band energies, 4 runs (spin-polarised, cell with vacuum): from 55 s (50 atoms, 16 k-points, bands at 17 k-points) to 4.2 min (90 atoms, 9 k-points, bands at 15 k-points) on 16 vCPUs (AMD EPYC), summing to 9.2 min.", "r²SCAN+U single point with band energies (10 atoms, 4×4×4 k-mesh, bands at 1 k-point, spin-polarised): 6 s on 4 vCPUs (AMD EPYC).", "HSE06 single point (10 atoms, 4×4×4 k-mesh, spin-polarised): 9 s on 16 vCPUs (AMD EPYC).", "HSE06 single point, 4 runs (spin-polarised, cell with vacuum): from 1.7 min (30 atoms, 9 k-points) to 3.2 min (60 atoms, 4 k-points) on 16 vCPUs (AMD EPYC), summing to 10 min.", "Together these used 11 vCPU-hours.", "These runs were for 4 cuts of its faces together."]}}